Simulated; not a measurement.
{"formula": "BaPd4As2", "space_group": "Cmmm", "property": "plasma frequency and Fermi velocity", "method": {"name": "r²SCAN", "program": "The DFT code and BoltzTraP2 26.3.1", "known_error": "In our tests on 28 metals, its plasma frequencies missed the measured ones by 13% in the median and were mostly too high, most of all in the magnets Fe and FeSn, at 1.7 and 2.6 times the measured."}, "notes": ["BoltzTraP2 interpolated the bands from 1708 irreducible k-points. The sums over the Fermi surface are at 300 K, without spin–orbit coupling. The plasma frequency is Drude's, unscreened. All electrons are taken to have one mean free path λ, which isn't calculated. Correlations that make electrons heavier are left out."], "structure": {"cell": {"a": 4.483, "b": 14.028, "c": 4.517}, "sites": [["Ba", "2a", 0, 0, 0], ["Pd", "4i", 0, 0.311, 0], ["Pd", "4j", 0, 0.1896, 0.5], ["As", "4j", 0, 0.3816, 0.5]], "relaxed_in": "r²SCAN", "starting_structure": "a calculated one from the Alexandria database"}, "values": {"plasma_frequency_eV": 4.15, "rms_fermi_velocity_1e5_m_per_s": 4.93, "resistivity_times_mean_free_path_1e-16_ohm_m2": 14.8, "lowest_plasma_frequency_eV": 3.33, "highest_plasma_frequency_eV": 4.8, "resistivity_times_mean_free_path_along_best_axis_1e-16_ohm_m2": 12.0, "resistivity_times_mean_free_path_along_worst_axis_1e-16_ohm_m2": 21.8}, "ground_state": {"method": "r²SCAN", "program": "dft", "energy_above_hull_meV_per_atom": 37, "magnetic_order": "none"}, "notes_on_the_results": {"notes": ["The plasma frequency is 4.80 eV along a, 4.17 along c and 3.33 along b, with a root mean square of 4.15. On their own k-mesh, these sums have 0.55 states per eV and atom at the Fermi level.", "The resistivity times λ is 12.0 × 10⁻¹⁶ Ω m² along a, 13.6 along c and 21.8 along b, with a harmonic mean of 14.8."]}, "run_times": {"this_property": ["r²SCAN single point with band energies (7 atoms, 288 k-points, bands at 102 k-points): 17 s on 4 vCPUs (AMD EPYC).", "r²SCAN single point with band energies, 7 runs (7 atoms, 288 k-points): from 9 s (bands at 650 k-points) to 14 s (bands at 854 k-points) on 16 vCPUs (AMD EPYC), summing to 76 s.", "BoltzTraP2, band interpolation and Boltzmann transport, 4 runs (7 atoms, 5 bands): from 5 s (102 irreducible k-points) to 18 s (1,708 irreducible k-points) on 4 vCPUs (Intel Xeon), summing to 36 s.", "Together these used 24 vCPU-minutes."]}}